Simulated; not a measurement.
{"formula": "MgZrZn2", "space_group": "P4/mmm", "property": "relaxed structure and formation energy", "method": {"name": "r²SCAN", "program": "dft", "known_error": "On alloys and other crystals with few anions or none in our tests, it missed measured formation enthalpies by 0.05 eV per atom and volumes by 1.5% on average. Its competing phases and elements may have used any of our builds. Put on one zero, their energies agreed within 0.13 meV per atom in nine of ten, but about one magnetic run in fifty ended in another state."}, "notes": ["The hull is built from a list of measured and predicted phases of these elements, in the same method. Most of those were relaxed by a learned potential and then loosely by DFT, which in a few left the potential's cell as it was.", "In our tests the cohesive energies of 22 transition metals missed by 0.4 eV per atom on average, and a compound carries its elements' errors in proportion.", "The states at the Fermi level are averaged over about 0.1 eV.", "The formation energy is relative to hcp Mg, ω-Zr (lower in r²SCAN than its usual form) and hcp Zn."], "values": {"formation_energy_eV_per_atom": -0.219, "energy_above_hull_meV_per_atom": 62, "cohesive_energy_eV_per_atom": 2.8, "band_gap_eV": 0.0, "states_at_fermi_level_per_eV_per_atom": 0.5, "unenhanced_sommerfeld_coefficient_mJ_per_K2_per_mol_of_atoms": 1.17, "density_g_per_cm3": 5.78, "volume_Å3_per_atom": 17.7, "magnetic_order": "none", "dimensions_of_bonding": 3, "is_polar": false, "nearest_neighbours_Å": {"Mg–Zn": 2.81, "Zr–Zn": 2.91}, "neighbours": {"Mg": "8 Zn at 2.81 Å and 4 Mg at 3.13 Å [cuboctahedron]", "Zr": "8 Zn at 2.91 Å and 4 Zr at 3.13 Å [cuboctahedron]", "Zn": "4 Mg at 2.81 Å, 4 Zr at 2.91 Å and 4 Zn at 3.13 Å"}, "shortest_distances_of_other_pairs_Å": {"Mg–Zr": 3.62}, "lowest_mixture_of_other_formulas": [{"formula": "ZrZn2", "space_group": "Fd-3m", "share_of_atoms": 0.75, "formation_energy_eV_per_atom": -0.374, "structure_is_from": "the Materials Project"}, {"formula": "Mg", "share_of_atoms": 0.25}], "energy_above_that_mixture_meV_per_atom": 62}, "structure": {"cell": {"a": 3.127, "c": 7.242}, "sites": [["Mg", "1a", 0, 0, 0], ["Zr", "1b", 0, 0, 0.5], ["Zn", "2h", 0.5, 0.5, 0.2396]], "relaxed_in": "r²SCAN", "before_relaxation": {"source": "a calculated one from the Alexandria database", "space_group": "P4/mmm", "cell": {"a": 3.117, "c": 7.494}, "sites": [["Mg", "1a", 0, 0, 0], ["Zr", "1b", 0, 0, 0.5], ["Zn", "2h", 0.5, 0.5, 0.242]]}}, "notes_on_the_results": {"notes": ["DFT reaches this structure both by itself and after a learned potential has taken the relaxation's first steps. No distortion of lower symmetry was looked for, except any that an order of spins or orbitals brings, so the crystal may be unstable against one.", "Another structure of this formula, one from Alexandria in space group P4/mmm too but with its atoms arranged differently, lies 25 meV per atom below the crystal. That structure has a formation energy of −0.244 eV per atom and 17.8 Å³ per atom, and is listed with 4 atoms in its primitive cell. On its own mesh of k-points, that structure's gap is zero in r²SCAN.", "No lower state came from starting with parallel or opposed spins."]}, "run_times": {"relaxation_and_ground_state": ["The learned potential PET-MAD, first guess at the structure, which DFT may not use (4 atoms): 11 s on 4 vCPUs (AMD EPYC).", "r²SCAN single point, 12 runs: from 3 s (4 atoms, 432 k-points, light settings) to 7 s (8 atoms, 256 k-points, spin-polarised, light settings) on 4 vCPUs (AMD EPYC), summing to 56 s.", "r²SCAN relaxation, 2 runs (4 atoms): 7 s (196 k-points, 4 steps) and 10 s (512 k-points, 6 steps) on 4 vCPUs (AMD EPYC).", "r²SCAN relaxation (4 atoms, 2,904 k-points, 6 steps): 12 s on 16 vCPUs (AMD EPYC).", "r²SCAN single point with band energies (4 atoms, 600 k-points, bands at 288 k-points): 6 s on 4 vCPUs (AMD EPYC).", "Together these used 9.2 vCPU-minutes."]}}